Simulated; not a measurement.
{"formula": "Ba12PtAu6", "space_group": "R-3", "property": "relaxed structure and formation energy", "method": {"name": "r²SCAN", "program": "dft", "known_error": "On alloys and other crystals with few anions or none in our tests, it missed measured formation enthalpies by 0.05 eV per atom and volumes by 1.5% on average. Its competing phases and elements may have used any of our builds. Put on one zero, their energies agreed within 0.13 meV per atom in nine of ten, but about one magnetic run in fifty ended in another state."}, "notes": ["A learned potential took the relaxation's first steps, and DFT finished it. No distortion of lower symmetry was looked for, except any that an order of spins or orbitals brings, so the crystal may be unstable against one.", "The values with spin–orbit coupling rest on a further run, with no atom moved. All the others leave it out.", "The hull is built from a list of measured and predicted phases of these elements, in the same method. Most of those were relaxed by a learned potential and then loosely by DFT, which in a few left the potential's cell as it was.", "In our tests the cohesive energies of 22 transition metals missed by 0.4 eV per atom on average, and a compound carries its elements' errors in proportion.", "The states at the Fermi level are averaged over about 0.1 eV.", "A label such as Ba1 counts that element's sites, in the structure's order.", "The formation energy is relative to bcc Ba, fcc Pt and fcc Au.", "Our list of phases has no other structure of this formula, so none was compared."], "structure": {"cell": {"a": 14.476, "c": 13.66}, "sites": [["Ba", "18f", 0.0262, 0.2154, 0.3938], ["Ba", "18f", 0.0383, 0.199, 0.8823], ["Pt", "3a", 0, 0, 0], ["Au", "18f", 0.0448, 0.2656, 0.6459]], "relaxed_in": "r²SCAN", "before_relaxation": {"source": "a calculated one from the Alexandria database", "space_group": "R-3", "cell": {"a": 14.648, "c": 13.783}, "sites": [["Ba", "18f", 0.026, 0.2135, 0.3923], ["Ba", "18f", 0.036, 0.1974, 0.8807], ["Pt", "3a", 0, 0, 0], ["Au", "18f", 0.0426, 0.2644, 0.6444]]}}, "values": {"formation_energy_eV_per_atom": -0.619, "energy_above_hull_meV_per_atom": 21, "cohesive_energy_eV_per_atom": 3.29, "band_gap_eV": 0.0, "states_at_fermi_level_per_eV_per_atom": 0.78, "unenhanced_sommerfeld_coefficient_mJ_per_K2_per_mol_of_atoms": 1.85, "density_g_per_cm3": 6.08, "volume_Å3_per_atom": 43.49, "magnetic_order": "none", "formation_energy_with_spin_orbit_eV_per_atom": -0.612, "band_gap_with_spin_orbit_eV": 0.0, "states_at_fermi_level_with_spin_orbit_per_eV_per_atom": 0.82, "dimensions_of_bonding": 3, "is_polar": false, "nearest_neighbours_Å": {"Ba–Pt": 3.1, "Ba–Au": 3.22}, "neighbours": {"Ba1": "4 Au at 3.22 to 3.50 Å and 5 Ba at 4.13 to 4.34 Å", "Ba2": "1 Pt at 3.10 Å and 3 Au (1 at 3.32, 1 at 3.36 and 1 at 3.83 Å)", "Pt": "6 Ba at 3.10 Å [octahedron, angles 85 to 95°]", "Au": "7 Ba at 3.22 to 3.83 Å"}, "lowest_mixture_of_other_formulas": [{"formula": "Ba3Au2", "space_group": "R-3", "share_of_atoms": 0.789, "formation_energy_eV_per_atom": -0.657, "structure_is_from": "the Materials Project"}, {"formula": "Ba3Pt", "space_group": "R-3", "share_of_atoms": 0.21, "formation_energy_eV_per_atom": -0.579, "structure_is_from": "our own calculations"}], "energy_above_that_mixture_meV_per_atom": 21}, "notes_on_the_results": {"notes": ["The relaxed crystal is itself among the listed phases, one from Alexandria.", "No lower state came from starting with parallel or opposed spins."]}, "run_times": {"relaxation_and_ground_state": ["The learned potential PET-MAD, first guess at the structure, which DFT may not use (19 atoms): 15 s on 4 vCPUs (Intel Xeon).", "r²SCAN single point, 10 runs: from 9 s (19 atoms, 54 k-points, light settings) to 87 s (38 atoms, 3×3×3 k-mesh, spin-polarised, light settings) on 16 vCPUs, summing to 4.8 min.", "r²SCAN relaxation, 2 runs (19 atoms): 19 s (128 k-points, 2 steps) and 24 s (54 k-points, 5 steps) on 16 vCPUs (AMD EPYC).", "r²SCAN single point with band energies (19 atoms, 4×4×4 k-mesh, bands at 70 k-points): 79 s on 16 vCPUs (Intel Xeon).", "r²SCAN single point with density of states (19 atoms, 3×3×3 k-mesh, 6×6×6 k-mesh for the density of states): 23 s on 16 vCPUs (Intel Xeon).", "r²SCAN+SOC single point with density of states (19 atoms, 3×3×3 k-mesh, 6×6×6 k-mesh for the density of states): 52 s on 16 vCPUs (AMD EPYC).", "Together these used 2.2 vCPU-hours."]}}